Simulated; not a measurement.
{"title": "H* + H* → H₂(g), at the two atoms of one dimer (Ge–H and Sn–H) on otherwise Cl-covered Ge(001)-2×1", "sort": "recombinative desorption", "process": "epitaxy on Ge from the vapour, or its doping, pretreatment or contamination", "equation": "H* + H* → H₂(g)", "surface": "Cl-covered Ge(001)-2×1: rows of dimers, eight to a cell. Each dangling bond bears Cl, except at the reacting site. The site is the two atoms of one dimer (Ge and Sn), which each bear H. In the equation, * marks a group on the surface.", "series": [{"series": "recombinative desorption, as the site's atoms change (reaction: H* + H* → H₂(g); crystal: Ge; face: (001)-2×1; cover of the other sites: Cl; site: the two atoms of one dimer)", "what_changes": "the site's atoms", "here": "at the two atoms of one dimer (Ge–H and Sn–H)"}, {"series": "recombinative desorption, as the cover of the other sites changes (reaction: H* + H* → H₂(g); crystal: Ge; face: (001)-2×1; at the two atoms of one dimer (Ge–H and Sn–H))", "what_changes": "the cover of the other sites", "here": "Cl"}, {"series": "recombinative desorption, as the reaction changes (crystal: Ge; face: (001)-2×1; cover of the other sites: Cl; site: the two atoms of one dimer; site's atoms: Ge and Sn)", "what_changes": "the reaction", "here": "H* + H* → H₂(g), at the two atoms of one dimer (Ge–H and Sn–H)"}], "method": {"slab": "The slab has 7 atomic layers, and was built at the bulk's r²SCAN+rVV10 lattice constants. Its lowest two layers are held, as is the underside's ending of H. The top's reconstruction and cover were chosen, and weren't tested against others. For this record DFT relaxed all but the 64 held atoms of the slab's 160 (SnGe₁₁₁H₃₄Cl₁₄), in a periodic cell of 16.00 by 16.00 Å at 90° (2.56 nm²) that is 25 Å high.", "dft": "Plane-wave PAW DFT in our DFT code, with a cutoff of 510 eV (around which the plane waves fade out), the single k-point (0.25, 0.25), Gaussian smearing of 0.02 eV and a dipole correction. Each gas is one molecule in a box, at the same cutoff. Structures were converged on r²SCAN+rVV10's own forces, to 0.03 eV/Å unless a doubt says otherwise, by our optimiser, in which a learned potential only chooses the next point. Each energy is then a single point with a search for lower electronic states, magnetic ones included. The values in HSE06-D3(BJ), rev-vdW-DF2 and RPBE are such single points on r²SCAN+rVV10's structures, and not those methods' own minima or saddles. RPBE has no dispersion term, so can put a state that dispersion binds, as it does a large adsorbed molecule, far too high.", "search": "Paths were searched with the potential PET-MAD (PET-MAD-S 1.6, learned from r²SCAN without spin), with D3(BJ) added. From 3 choices of reacting atoms it relaxed 189 poses with the bonds half made, tried to climb from 4 of them to saddles, and drove the bonds from 20 other starts, and found 24 paths, repeats included. 3 of the lowest paths were then tried in DFT. The record gives one that runs downhill from the gas if there is one, and otherwise the lowest, preferring those without side reactions. Each saddle has a negative curvature in DFT, and was followed down on both sides. A lower path, or another reaction altogether, may exist.", "clusters": "A value “on a cluster” is the slab's in HSE06-D3(BJ), plus the named method's less HSE06-D3(BJ)'s on H14Ge8Sn, which is cut from each structure around the reacting atoms, with H on its 12 cut bonds. A gas is its own cluster. Those runs are our DFT code's, all-electron and scalar-relativistic, with the functionals in x2c-TZVPPall with added diffuse functions, and with no counterpoise correction. Whatever the cluster leaves out, such as most of a molecule's binding by dispersion, stays the hybrid's. As a test of the cut, the change from r²SCAN+rVV10 to HSE06-D3(BJ) in the barrier differs by 0.00 eV between cluster and slab, or 0% of that value.", "zero_point_terms": "They are harmonic, from the vibrations of 8 atoms at and around the reacting bonds, with all the others held. Each is for r²SCAN+rVV10's own states, and needn't suit a method whose value is between others.", "warnings": "The optimiser's points go through the program's interface for dynamics, which can warn of a trajectory's energy whenever the search jumps to an unrelated structure. A real change of electronic state at a given structure shows against its single point, and is then listed as a doubt."}, "known_errors": ["This sort of step missed our check against measurements. Against 6 measured barriers to the desorption of H₂ from Si, Ge and diamond, and of HCl and HBr from Ge, with zero-point terms added and the lowest of our mechanisms for each, r²SCAN+rVV10 was off by 0.33 eV on average (15% of their mean size), and too high in 4. On the same structures the error was 0.34 eV (15%) in HSE06-D3(BJ), 0.43 eV (19%) in rev-vdW-DF2, 0.49 eV (21%) in RPBE. Of 8 differences over 0.3 eV between those cases, r²SCAN+rVV10 had the right sign in 8, and was off by 0.63 eV (39%) on average. Most of the references rest on desorption peaks with an assumed prefactor, and are uncertain by about 15%. The largest misses, on diamond, are each for one mechanism. ", "In 94 random steps of this kind, a second search with two to four times the tries found a path more than 0.1 eV lower, or one with no barrier, in 6, where barriers averaged 1.0 eV. Six slower ones hadn't ended, and neither search can find a mechanism that wasn't among its routes.", "On our structures, mostly of non-metals, VASP's single points repeated 133 of r²SCAN+rVV10's barriers to 0.008 eV on average (1% of their mean size), and 159 reaction energies to 0.012 eV (1%). A finer k-mesh moved such values by under 0.01 eV on average (under 1%), and by 0.17 eV at most.", "Energies are electronic ones, extrapolated to no smearing, with no zero-point, thermal or entropy terms and no spin–orbit coupling. They hold for this slab and coverage, and the slab's size wasn't varied for this case."], "doubts": ["Some of these results are doubtful; see the notes after them."], "reacting_bonds": {"site_and_mechanism": "the two groups join and leave", "bonds_to_form": ["H159–H160"], "bonds_to_break": ["Ge11–H159", "Sn12–H160"], "pairs_that_the_search_drew_together": ["Sn12–H159"]}, "outcome": "One saddle was found on the path.", "values": [{"quantity": "barrier", "definition": "The energy of the saddle less that of the surface before the step. The path itself starts 0.33 eV above the latter, and no barrier between those two was calculated.", "eV": {"r²SCAN+rVV10": 1.75, "HSE06-D3(BJ)": 1.78, "rev-vdW-DF2": 1.44, "RPBE": 1.49, "ωB97M-V on a cluster": 1.99}, "agreement": "The slab's 3 methods with dispersion span 0.34 eV, or 19% of r²SCAN+rVV10's value.", "zero_point_term_to_add_eV": {"r²SCAN+rVV10": -0.08}}, {"quantity": "reverse barrier", "definition": "The energy of the saddle less that of the path's end.", "eV": {"r²SCAN+rVV10": 0.89, "HSE06-D3(BJ)": 0.99, "rev-vdW-DF2": 1.03, "RPBE": 1.07, "ωB97M-V on a cluster": 1.07}, "agreement": "The slab's 3 methods with dispersion span 0.14 eV, or 16% of r²SCAN+rVV10's value.", "zero_point_term_to_add_eV": {"r²SCAN+rVV10": -0.03}}, {"quantity": "reaction energy", "definition": "The energy of the products apart less that of the surface before the step. It's negative where the step releases energy. The surface after is the lowest of 3 relaxed forms.", "eV": {"r²SCAN+rVV10": 0.99, "HSE06-D3(BJ)": 0.97, "rev-vdW-DF2": 0.51, "RPBE": 0.39, "ωB97M-V on a cluster": 1.11}, "agreement": "The slab's 3 methods with dispersion agree on the sign, and span 0.48 eV, or 48% of r²SCAN+rVV10's value. RPBE, without dispersion, has the same sign as r²SCAN+rVV10.", "zero_point_term_to_add_eV": {"r²SCAN+rVV10": -0.11}}, {"quantity": "reaction energy before anything leaves", "definition": "The energy of the path's end less that of the surface before the step.", "eV": {"r²SCAN+rVV10": 0.87, "HSE06-D3(BJ)": 0.8, "rev-vdW-DF2": 0.41, "RPBE": 0.42, "ωB97M-V on a cluster": 0.92}, "agreement": "The slab's 3 methods with dispersion agree on the sign, and span 0.46 eV, or 53% of r²SCAN+rVV10's value. RPBE, without dispersion, has the same sign as r²SCAN+rVV10.", "zero_point_term_to_add_eV": {"r²SCAN+rVV10": -0.06}}, {"quantity": "desorption energy of what leaves", "definition": "The energy of the products apart less that of the path's end. It includes the surface's relaxation afterwards, and no barrier to it was searched for.", "eV": {"r²SCAN+rVV10": 0.12, "HSE06-D3(BJ)": 0.17, "rev-vdW-DF2": 0.11, "RPBE": -0.03, "ωB97M-V on a cluster": 0.18}, "agreement": "The slab's 3 methods with dispersion agree on the sign, and span 0.06 eV, or 50% of r²SCAN+rVV10's value.", "zero_point_term_to_add_eV": {"r²SCAN+rVV10": -0.05}}], "rate_constants": {"about": "log₁₀ of rates in s⁻¹ over one saddle at one site, by harmonic transition-state theory. Each takes its method's energies, and r²SCAN+rVV10's quantum vibrations of the atoms that the zero-point terms cover, with those under 50 cm⁻¹ raised to that. The spread is that of the methods with dispersion. It isn't the whole error, since tunnelling, other paths, anharmonic motion and the other atoms' entropy are left out. None is given where a barrier is too low for the theory, or from a molecule that the method binds by under 3kT. They haven't been checked against measurements, and aren't rates of growth or etching.", "tables": [{"of": "From the surface before the step over the saddle.", "rates": [{"celsius": 300, "log10_per_second": {"r²SCAN+rVV10": -1.3, "HSE06-D3(BJ)": -1.5, "rev-vdW-DF2": 1.5, "RPBE": 1.1, "ωB97M-V on a cluster": -3.4}, "spread_in_decades": 4.9}, {"celsius": 400, "log10_per_second": {"r²SCAN+rVV10": 1.0, "HSE06-D3(BJ)": 0.7, "rev-vdW-DF2": 3.3, "RPBE": 3.0, "ωB97M-V on a cluster": -0.8}, "spread_in_decades": 4.1}, {"celsius": 500, "log10_per_second": {"r²SCAN+rVV10": 2.6, "HSE06-D3(BJ)": 2.4, "rev-vdW-DF2": 4.7, "RPBE": 4.4, "ωB97M-V on a cluster": 1.1}, "spread_in_decades": 3.6}]}]}, "states": {"about": "All of these are r²SCAN+rVV10's, unless a key names another method. An atom's number is its place in the cell, and a bonded neighbour is any atom within about 1.3 times the sum of the covalent radii, which at a saddle can be a mere contact. Energies count from the surface before the step, with any arriving gas far away. An imaginary wavenumber is from DFT's curvature along a direction that the optimiser's model gave, so its size is a lower limit. Stiff vibrations are the harmonic ones above 1300 cm⁻¹, of the atoms around the reacting bonds alone. Bader's charges are left out where their basins were doubtful, and on a slab with covalent bonds between like atoms, where their signs can mislead. Löwdin's are on another scale, and are too positive by the electrons that their orbitals miss, as their mean shows. A slab's gap and edges are those of the whole thin slab at its k-points, surface states and underside included, so they aren't the material's own. Those points omit Γ, so they can overstate even the slab's gap, and serve only to compare states. Where a molecule has no bound empty level, its LUMO is a state of its box. The dipole is the whole cell's, and is positive where its positive end is on top.", "in_order": [{"state": "the surface before the step", "is": "a minimum", "energy_eV": 0.0, "lengths_Å": {"H159–H160": 4.06, "Ge11–H159": 1.53, "Sn12–H160": 1.71, "Sn12–H159": 3.59}, "stiff_vibrations_per_cm": [1911, 2099], "bonded_neighbours_Å": {"Ge11": "H159 1.53, Ge23 2.44, Ge27 2.44, Sn12 2.67", "Sn12": "H160 1.71, Ge28 2.62, Ge24 2.62, Ge11 2.67", "H159": "Ge11 1.53", "H160": "Sn12 1.71"}, "loewdin_charges_e": {"Ge11": 0.06, "Sn12": 0.39, "H159": 0.02, "H160": -0.03, "mean of all atoms": 0.03}, "gap_eV": {"r²SCAN+rVV10": 1.75, "HSE06-D3(BJ)": 2.16}, "band_edges_from_the_vacuum_eV": {"r²SCAN+rVV10": {"highest_filled": -6.46, "lowest_empty": -4.71}, "HSE06-D3(BJ)": {"highest_filled": -6.71, "lowest_empty": -4.56}}, "dipole_e_Å": -1.84}, {"state": "the path's start", "is": "a minimum", "energy_eV": 0.33, "lengths_Å": {"H159–H160": 2.45, "Ge11–H159": 1.53, "Sn12–H160": 2.1, "Sn12–H159": 4.46}, "other_bonds_since_the_reactants": "Ge11–H160 formed, and Ge11–Sn12 parted"}, {"state": "the saddle", "is": "a saddle", "energy_eV": 1.75, "lengths_Å": {"H159–H160": 1.18, "Ge11–H159": 1.66, "Sn12–H160": 2.43, "Sn12–H159": 3.56}, "angles_deg": {"Ge11–H159–H160": 69, "Sn12–H160–H159": 161}, "imaginary_wavenumber_per_cm": 1247, "stiff_vibrations_per_cm": [1604, 1689], "bonded_neighbours_Å": {"Ge11": "H160 1.65, H159 1.66, Ge23 2.43, Ge27 2.43, Sn12 2.97", "Sn12": "Ge28 2.73, Ge24 2.73, Ge11 2.97", "H159": "Ge11 1.66", "H160": "Ge11 1.65"}, "loewdin_charges_e": {"Ge11": 0.05, "Sn12": 0.21, "H159": 0.09, "H160": 0.15, "mean of all atoms": 0.03}, "gap_eV": {"r²SCAN+rVV10": 1.72, "HSE06-D3(BJ)": 2.12}, "dipole_e_Å": -1.78}, {"state": "the path's end", "is": "a minimum", "energy_eV": 0.87, "lengths_Å": {"H159–H160": 0.75, "Ge11–H159": 2.59, "Sn12–H160": 3.87, "Sn12–H159": 4.43}, "stiff_vibrations_per_cm": [4248], "bonded_neighbours_Å": {"Ge11": "Ge23 2.44, Ge27 2.44, Sn12 2.79", "Sn12": "Ge28 2.73, Ge24 2.73, Ge11 2.79", "H159": "H160 0.75", "H160": "H159 0.75"}, "loewdin_charges_e": {"Ge11": 0.19, "Sn12": 0.23, "H159": 0.07, "H160": 0.06, "mean of all atoms": 0.03}, "gap_eV": {"r²SCAN+rVV10": 1.29, "HSE06-D3(BJ)": 1.69}, "dipole_e_Å": -1.78}, {"state": "the surface after the step", "is": "a minimum", "bonded_neighbours_Å": {"Ge11": "Ge23 2.43, Ge27 2.43, Sn12 2.77", "Sn12": "Ge28 2.73, Ge24 2.73, Ge11 2.77"}, "loewdin_charges_e": {"Ge11": 0.2, "Sn12": 0.24, "mean of all atoms": 0.03}, "gap_eV": {"r²SCAN+rVV10": 1.04, "HSE06-D3(BJ)": 1.45}, "band_edges_from_the_vacuum_eV": {"r²SCAN+rVV10": {"highest_filled": -6.41, "lowest_empty": -5.37}, "HSE06-D3(BJ)": {"highest_filled": -6.65, "lowest_empty": -5.2}}, "dipole_e_Å": -1.84}, {"state": "the leaving gas", "is": "a molecule of H₂", "lengths_Å": {"H159–H160": 0.74}, "stiff_vibrations_per_cm": [4430], "bonded_neighbours_Å": {"H159": "H160 0.74", "H160": "H159 0.74"}, "loewdin_charges_e": {"H159": 0.04, "H160": 0.04, "mean of all atoms": 0.04}, "homo_lumo_gap_eV": {"r²SCAN+rVV10": 10.91, "HSE06-D3(BJ)": 11.49}}]}, "structures": {"about": "Positions in Å of the reacting groups and the atoms that hold them, with the vacuum along +z. The slab is periodic in its plane, so two bonded atoms may be printed a cell apart. The minima and saddles are r²SCAN+rVV10's.", "the path's start": "Ge11 8.26 8.00 15.41; Sn12 11.88 8.00 16.11; Ge23 8.08 5.99 14.05; Ge24 11.93 6.12 14.14; Ge27 8.08 10.01 14.05; Ge28 11.93 9.88 14.14; H159 7.46 8.00 16.72; H160 9.78 8.00 15.95", "the saddle": "Ge11 8.69 8.00 15.15; Sn12 11.51 8.00 16.09; Ge23 8.10 5.92 14.03; Ge24 11.89 6.12 14.15; Ge27 8.10 10.08 14.03; Ge28 11.89 9.88 14.15; H159 7.99 8.00 16.65; H160 9.17 8.00 16.73", "the path's end": "Ge11 9.00 8.00 15.12; Sn12 11.60 8.00 16.12; Ge23 8.08 6.00 14.07; Ge24 11.92 6.13 14.15; Ge27 8.07 10.00 14.07; Ge28 11.92 9.87 14.15; H159 7.28 8.00 17.07; H160 7.95 8.00 17.40"}, "notes_on_the_results": {"doubts": ["As relaxed, the path's start differs from the surface as it was built and described: it has gained 1 Ge–H bond and has lost 1 Ge–Sn bond."]}, "run_times": ["relaxations with the learned potential PET-MAD and D3(BJ) (160 atoms): 32 s on 8 vCPUs (AMD EPYC).", "search for the step's paths with the learned potential PET-MAD and D3(BJ) (160 atoms): 1,932 s on 16 vCPUs (AMD EPYC).", "r²SCAN+rVV10 relaxation in our DFT code, with the learned potential PET-MAD choosing the steps, 4 runs (158 to 160 atoms): 172 to 604 s each on 16 vCPUs (AMD EPYC, Intel Xeon).", "r²SCAN+rVV10 single point in our DFT code, with a search for lower electronic states, 8 runs (158 to 160 atoms): 245 to 2,087 s each on 16 vCPUs (AMD EPYC, Intel Xeon).", "r²SCAN+rVV10 search for saddles and their ends in our DFT code, with the learned potential PET-MAD choosing the steps (160 atoms): 2,511 s on 16 vCPUs (Intel Xeon).", "r²SCAN+rVV10 relaxation of a molecule in our DFT code, with the learned potential PET-MAD choosing the steps (2 atoms): 11 s on 8 vCPUs (Intel Xeon).", "r²SCAN+rVV10 single point of a molecule in our DFT code, with a search for lower electronic states (2 atoms): 23 s on 8 vCPUs (Intel Xeon).", "rev-vdW-DF2 single point of a molecule in our DFT code, with a search for lower electronic states (2 atoms): 9 s on 8 vCPUs (AMD EPYC).", "RPBE single point of a molecule in our DFT code, with a search for lower electronic states (2 atoms): 5 s on 8 vCPUs (AMD EPYC).", "HSE06-D3(BJ) single point of a molecule in our DFT code, with a search for lower electronic states (2 atoms): 8 s on 8 vCPUs (AMD EPYC).", "rev-vdW-DF2 single point in our DFT code, with a search for lower electronic states (160 atoms): 249 s on 16 vCPUs (Intel Xeon).", "RPBE single point in our DFT code, with a search for lower electronic states (160 atoms): 455 s on 16 vCPUs (Intel Xeon).", "a run of our DFT code that needed more memory, 2 runs (158 to 160 atoms): 512 to 616 s each on 16 vCPUs (AMD EPYC, Intel Xeon).", "HSE06-D3(BJ) single point in our DFT code, with a search for lower electronic states (160 atoms): 974 s on 32 vCPUs (Intel Xeon).", "rev-vdW-DF2 single points on 3 structures in our DFT code, with a search for lower electronic states (160 atoms): 498 s on 16 vCPUs (AMD EPYC).", "RPBE single points on 3 structures in our DFT code, with a search for lower electronic states (160 atoms): 1,547 s on 16 vCPUs (Intel Xeon).", "HSE06-D3(BJ) single points on 3 structures in our DFT code, with a search for lower electronic states (160 atoms): 5,623 s on 32 vCPUs (AMD EPYC 9755).", "r²SCAN+rVV10 force constants by finite differences in our DFT code, 4 runs (158 to 160 atoms): 1,540 to 2,396 s each on 16 vCPUs (AMD EPYC, Intel Xeon).", "r²SCAN+rVV10 force constants by finite differences in our DFT code (2 atoms): 19 s on 8 vCPUs (AMD EPYC).", "single points of a molecule or a capped cluster in HSE06-D3(BJ), ωB97M-V, r²SCAN+rVV10, in a triple-zeta basis, in our DFT code, 5 runs (2 to 23 atoms): 3 to 42 s each on 8 vCPUs (AMD EPYC)."]}